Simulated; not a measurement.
{"formula": "BeGeAs2", "space_group": "I-42d", "property": "point defect", "of": {"defect": "Li on Be's site"}, "method": {"name": "DD-RSH-CAM supercell at one k-point, with the atoms held where r²SCAN left them after a search in PBEsol, and corrected for its size", "program": "VASP 6.6.1, with our DFT code for the band gap and the permittivities, our DFT code for the step to the valence-band top, and pydefect 0.10.1 for the correction", "known_error": "Four deep acceptors' levels were 0.4 to 1.2 eV deeper than measured. Any check of this hybrid's levels against measurement, here or in the notes, used r²SCAN's step from the supercell's highest filled level to the valence-band top. None was repeated with the hybrid's own step, which is used here. That step is calculated in our DFT code, and is taken to be the same in VASP."}, "notes": ["Charges from +1 to −1 were calculated, in a supercell of 48 atoms whose images lie 10.1 Å apart. There, at one mean-value k-point, away from Γ, VASP relaxed six defect structures with PBEsol, and then, with r²SCAN, the best at each charge that the defect held. A relaxation stops, often at its first step in the second functional, once it is predicted to gain under 4 meV more in the first or 8 meV in the second, and that gain is counted. One that runs out of steps may have up to 50 meV left. The size correction (after Kumagai and Oba) uses a static permittivity of 12.1 to 12.3 by axis.", "Only the nearest neighbours are listed, so longer bonds may be left out.", "A shallow level's depth isn't the hybrid's own, since the model takes its mass and permittivity from the study in r²SCAN."], "structure": {"cell": {"a": 5.4, "c": 10.849}, "sites": [["Be", "4a", 0, 0, 0], ["Ge", "4b", 0, 0, 0.5], ["As", "8d", 0.2217, 0.25, 0.125]], "relaxed_in": "r²SCAN", "starting_structure": "a calculated one from the Materials Project"}, "values": {"host_band_gap_eV": 1.29, "stable_charges": [0, -1], "transition_levels": [{"charges": "0/-1", "above_valence_band_eV": 0.04, "below_conduction_band_eV": 1.26, "kind": "shallow acceptor"}]}, "ground_state": {"method": "r²SCAN", "program": "our DFT code", "energy_above_hull_meV_per_atom": 0, "magnetic_order": "none"}, "notes_on_the_results": {"notes": ["VASP then ran DD-RSH-CAM on two of the defect's structures and on the perfect cell, with the atoms held. Those are the states that were stable in r²SCAN or might become so, and the hybrid hasn't tested any other charge. The valence-band top is the perfect cell's highest level, moved by DD-RSH-CAM's own step from its k-point to the true top, and the gap of 1.3 eV is DD-RSH-CAM's by our DFT code. The step from the perfect cell's highest filled level to the valence-band top is 0.65 eV, by two DD-RSH-CAM runs in our DFT code on r²SCAN's structures: the perfect supercell at its one k-point, and the crystal's own cell on a k-mesh. Having only one k-point shifts that level, usually downwards through the exact exchange, and counting the step from it cancels that error. DD-RSH-CAM's share of exact exchange falls from 100% at short range to 9% at long range, which is the inverse of the crystal's electronic permittivity, and is half way between at 0.4 Å.", "As the Fermi level rises through the gap, the defect's charge goes from 0 to −1. (0/−1) is shallow: no deeper state of its hole was found, and a hydrogen-like model with a calculated band mass of 0.39 free-electron masses binds it by roughly 0.035 eV. No positive state was found to be stable in the gap.", "Counting from the valence-band top, the study from r²SCAN's energies, in HSE06's gap of 1.3 eV, has (0/−1) shallow, about 0.035 eV from the valence-band top by a hydrogen-like model.", "At a charge of −1, it has 4 As at 2.37 Å, where Be had 4 As at 2.26 Å.", "The remaining notes are on the crystal's structure and ground state.", "At its size, the gap in r²SCAN is typically 20 to 40% too narrow, by our tests, and can be under half the real one."]}, "run_times": {"this_property": ["Our DFT code, r²SCAN DFPT permittivity and Born charges with their ground state (8 atoms, 147 k-points, 8×8×8 k-mesh for the density and further k-points of its own for the field's response): 44 s on 16 vCPUs (AMD EPYC).", "Our DFT code, RPA@r²SCAN dielectric matrix at one q-point with its ground state (8 atoms, 4 k-points, 660 empty bands, 150 eV screening cutoff): 11 s on 16 vCPUs (AMD EPYC).", "Our DFT code, DD-RSH-CAM single point (8 atoms, 5×5×5 k-mesh): 36 s on 16 vCPUs (AMD EPYC).", "Our DFT code, DD-RSH-CAM's screened stand-in single point with band energies (8 atoms, 5×5×5 k-mesh, bands at 4 k-points): 72 s on 16 vCPUs (AMD EPYC).", "Our DFT code, r²SCAN single point (8 atoms, 75 k-points): 8 s on 4 vCPUs (AMD EPYC).", "Our DFT code, HSE06 single point with band energies (8 atoms, 5×5×5 k-mesh, bands at 4 k-points): 63 s on 16 vCPUs (AMD EPYC).", "Our DFT code, r²SCAN single point with band energies (8 atoms, 147 k-points, bands at 4 k-points): 8 s on 4 vCPUs (AMD EPYC).", "Our DFT code, r²SCAN DFPT Γ-point phonons, permittivity and Born charges with their ground state (8 atoms, 147 k-points, 8×8×8 k-mesh for the density and further k-points of its own for the field's response): 3.5 min on 4 vCPUs (Intel Xeon 6975P-C).", "pydefect, finite-size charge corrections, 7 runs: 2 to 3 s each on 4 vCPUs (Intel Xeon), summing to 15 s.", "Our DFT code, DD-RSH-CAM single point of the perfect supercell for the step to the valence-band top (48 atoms, 1 k-point): 14 s on 16 vCPUs (Intel Xeon).", "Our DFT code, DD-RSH-CAM single point with band edges for the step to the valence-band top (8 atoms, 125 k-points): 24 s on 16 vCPUs (Intel Xeon).", "Its runs, timed or not, include those on the perfect crystal, and the semilocal search for the defect's structures."]}}